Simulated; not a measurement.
{"material": "amorphous Al₈₄Hf₁₆ oxide", "family": "amorphous high-κ oxides", "design": {"base": "Al", "second": "Hf", "second_percent": 16, "third": null, "third_percent": 0, "fourth": null, "fourth_percent": 0, "nitrogen": 0}, "nominal_atomic_percent": {"Al": 32.56, "Hf": 6.2, "O": 61.24}, "method": "One cell of this glass, which learned potentials quenched from the melt and DFT then relaxed. One cell's values scatter about the glass's. Springs kept the hot anions from pairing. So fast a quench leaves more disorder than a real glass has, and the composition may really crystallise or unmix. VASP then calculated the cells in r²SCAN+rVV10 at one k-point, without spin. A cell counts as relaxed if no force is over 0.15 eV/Å. A learned potential proposes how the ions follow a strain or a field, and directions in which it slides are pinned. That can leave one cell's modulus a fifth too high. The moduli are Voigt's averages, an upper bound. Neighbours are counted within 1.32 times the cation's usual distance to its three nearest anions, and their means are over the cations. The mean bond length averages each kind of bond's median. The formation energy is from the elements' crystals and molecules, whose runs had their own cutoff and k-meshes, with no correction. The electrons' responses are plain r²SCAN's. The spectrum is of independent electrons on a finer mesh, with the empty bands raised by HSE06's shift. Tauc's line is fitted where α is 30,000 to 200,000 per cm, and no gap is given where it ends well below the cells' lowest transitions. The index is at 633 nm, from ε∞ in a finite field, with that spectrum's dispersion.", "check_against_measurements": {"summary": "Against measurements on dense films and bulk glasses of oxides and oxynitrides, this method's mean error, and its root-mean-square error in a change, were: density 1% low and 5% (45 cases); Young's modulus 18% low and 21% (29 cases); index 1% high and 3% (34 cases); dielectric constant κ 3% low and 37% (76 cases); Tauc gap 13% low and 23% (31 cases, and 1 with no value). Over amorphous materials of all sorts, they were 1% high and 2% for 50 bond lengths, and 1% high and 13% for 53 coordination numbers. No formation energy or thermal conductivity was compared.", "properties": {"density": {"bar": "met", "least_change_taken_as_resolved": "12%"}, "Young's modulus": {"bar": "missed, with an error in a change of 21% (23% among films), against a bar of 11% and 64% for predicting no change", "least_change_taken_as_resolved": "26%"}, "refractive index": {"bar": "missed, with an error in a change of 4.1% among films, against a bar of 3.5% and 19% for predicting no change", "least_change_taken_as_resolved": "7%"}, "dielectric constant κ": {"bar": "missed, with an error in a change of 37% (45% among films), against a bar of 15% and 90% for predicting no change", "least_change_taken_as_resolved": "57%"}, "Tauc gap": {"bar": "missed, with an error in a change of 23%, against a bar of 9% and 39% for predicting no change", "least_change_taken_as_resolved": "26%"}, "mean bond length": {"bar": "missed, with an error in a change of 2.7% among films, against a bar of 2% and 22% for predicting no change", "least_change_taken_as_resolved": "4%"}, "mean coordination number": {"bar": "missed, with an error in a change of 13% (15% among films), against a bar of 10% and 69% for predicting no change", "least_change_taken_as_resolved": "17%"}}}, "atoms_in_the_cell": {"Al": 32, "Hf": 6, "O": 60}, "density_g_per_cm3": 4.353, "youngs_modulus_gpa": 145.797, "mean_coordination": 4.842, "mean_bond_length_angstrom": 1.865, "formation_energy_ev_per_atom": -3.317, "bulk_modulus_gpa": 110.067, "shear_modulus_gpa": 56.986, "failures": [], "structure_from_the_learned_potential": {"cubic_cell_side_angstrom": 10.351, "positions_angstrom": {"Al": [[9.328, 9.526, 6.592], [0.417, 7.284, 6.074], [0.74, 5.431, 3.765], [7.837, 2.748, 8.086], [2.326, 8.229, 3.091], [5.239, 7.909, 8.317], [0.161, 3.768, 8.591], [2.115, 6.557, 8.595], [9.497, 7.415, 2.013], [3.196, 3.528, 7.513], [0.049, 9.844, 3.727], [6.2, 6.832, 5.977], [0.74, 8.965, 0.371], [1.196, 1.431, 6.886], [4.852, 4.391, 4.806], [7.558, 2.625, 2.201], [3.15, 6.919, 5.318], [7.497, 7.559, 0.099], [8.558, 1.554, 5.206], [1.274, 1.516, 0.12], [2.547, 2.559, 3.399], [7.559, 8.954, 3.936], [7.043, 5.416, 8.085], [6.59, 6.262, 2.972], [8.958, 4.699, 5.918], [6.37, 10.286, 1.28], [3.343, 0.285, 1.71], [10.005, 2.85, 3.419], [9.751, 7.086, 8.914], [4.946, 4.286, 2.106], [2.562, 4.418, 10.194], [5.735, 0.878, 3.94]], "Hf": [[8.555, 0.531, 9.835], [2.767, 9.735, 8.64], [5.347, 2.529, 9.955], [3.196, 0.08, 5.018], [6.445, 0.111, 7.189], [4.048, 7.209, 0.672]], "O": [[1.161, 8.244, 9.098], [9.635, 7.828, 7.287], [3.529, 7.708, 8.916], [8.994, 4.123, 7.588], [7.649, 6.952, 1.751], [7.43, 1.897, 6.577], [9.115, 3.251, 2.049], [2.193, 1.741, 1.744], [2.437, 6.114, 0.354], [1.18, 3.317, 10.079], [0.122, 8.815, 5.22], [2.068, 6.984, 6.714], [4.868, 0.726, 0.776], [2.261, 10.222, 6.753], [5.572, 6.282, 7.682], [9.259, 2.295, 9.112], [4.227, 3.576, 6.151], [8.04, 6.493, 9.096], [9.76, 1.117, 3.798], [3.891, 2.376, 8.678], [9.487, 7.89, 0.197], [5.165, 0.466, 5.551], [5.045, 6.095, 1.991], [10.298, 0.25, 0.467], [8.305, 9.901, 8.044], [2.09, 6.575, 3.907], [3.983, 3.842, 0.645], [4.784, 9.781, 8.323], [7.095, 1.929, 3.814], [9.84, 5.953, 2.783], [1.178, 3.746, 3.457], [5.749, 7.503, 10.015], [3.444, 8.481, 4.638], [3.887, 3.743, 3.426], [1.386, 3.164, 7.313], [4.669, 6.12, 5.241], [6.239, 3.388, 1.352], [6.861, 7.388, 4.328], [6.726, 1.346, 8.918], [0.466, 5.672, 8.738], [6.611, 3.857, 8.793], [6.224, 4.672, 3.656], [3.669, 8.685, 1.947], [2.106, 1.774, 5.006], [2.358, 10.019, 0.289], [1.808, 9.931, 3.42], [0.932, 8.121, 1.921], [9.96, 0.866, 6.405], [9.159, 3.28, 4.935], [1.42, 0.96, 8.72], [2.983, 4.956, 8.53], [7.548, 1.217, 1.131], [9.047, 8.892, 2.997], [7.935, 9.965, 5.376], [7.314, 9.318, 0.202], [4.068, 1.007, 3.291], [7.459, 5.57, 6.276], [6.313, 9.813, 2.992], [6.191, 8.429, 6.813], [10.32, 5.718, 5.407]]}}, "structure_relaxed_by_dft": {"cubic_cell_side_angstrom": 10.335, "positions_angstrom": {"Al": [[9.316, 9.513, 6.574], [0.418, 7.278, 6.055], [0.741, 5.418, 3.763], [7.813, 2.736, 8.079], [2.335, 8.218, 3.096], [5.237, 7.899, 8.303], [0.148, 3.76, 8.58], [2.112, 6.541, 8.581], [9.473, 7.404, 2.012], [3.186, 3.518, 7.512], [0.055, 9.814, 3.682], [6.193, 6.82, 5.967], [0.741, 8.96, 0.38], [1.196, 1.432, 6.859], [4.859, 4.369, 4.809], [7.55, 2.624, 2.19], [3.155, 6.9, 5.315], [7.486, 7.541, 0.092], [8.551, 1.545, 5.193], [1.276, 1.514, 0.119], [2.549, 2.552, 3.403], [7.533, 8.944, 3.928], [7.049, 5.399, 8.062], [6.58, 6.248, 2.966], [8.947, 4.685, 5.902], [6.357, 10.263, 1.273], [3.334, 0.291, 1.716], [9.998, 2.834, 3.397], [9.746, 7.082, 8.901], [4.935, 4.281, 2.108], [2.54, 4.416, 10.196], [5.724, 0.891, 3.935]], "Hf": [[8.544, 0.527, 9.82], [2.755, 9.724, 8.629], [5.333, 2.528, 9.946], [3.196, 0.082, 5.017], [6.433, 0.114, 7.175], [4.037, 7.199, 0.664]], "O": [[1.16, 8.225, 9.096], [9.631, 7.829, 7.276], [3.525, 7.691, 8.896], [8.961, 4.124, 7.579], [7.635, 6.931, 1.743], [7.418, 1.895, 6.563], [9.106, 3.25, 2.031], [2.183, 1.745, 1.75], [2.415, 6.115, 0.36], [1.174, 3.309, 10.061], [0.117, 8.798, 5.186], [2.065, 6.974, 6.707], [4.858, 0.725, 0.776], [2.253, 10.194, 6.743], [5.577, 6.274, 7.67], [9.241, 2.296, 9.1], [4.238, 3.553, 6.159], [8.035, 6.486, 9.074], [9.754, 1.106, 3.776], [3.863, 2.355, 8.676], [9.478, 7.876, 0.202], [5.163, 0.462, 5.542], [5.035, 6.088, 1.986], [10.281, 0.254, 0.477], [8.295, 9.883, 8.027], [2.091, 6.564, 3.905], [3.97, 3.842, 0.648], [4.777, 9.762, 8.318], [7.095, 1.924, 3.804], [9.834, 5.943, 2.774], [1.18, 3.738, 3.458], [5.741, 7.492, 10.003], [3.452, 8.464, 4.639], [3.88, 3.742, 3.432], [1.376, 3.166, 7.301], [4.67, 6.097, 5.235], [6.223, 3.378, 1.349], [6.842, 7.378, 4.318], [6.718, 1.343, 8.908], [0.466, 5.661, 8.716], [6.589, 3.852, 8.784], [6.218, 4.657, 3.646], [3.664, 8.677, 1.94], [2.097, 1.775, 5.019], [2.349, 10.022, 0.291], [1.827, 9.927, 3.42], [0.916, 8.144, 1.95], [9.941, 0.864, 6.385], [9.152, 3.271, 4.916], [1.402, 0.956, 8.701], [2.982, 4.945, 8.531], [7.534, 1.212, 1.13], [9.011, 8.88, 2.981], [7.919, 9.951, 5.366], [7.307, 9.298, 0.2], [4.058, 1.027, 3.289], [7.451, 5.561, 6.248], [6.29, 9.804, 2.988], [6.184, 8.42, 6.795], [10.309, 5.706, 5.402]]}}, "run_times": ["melt and quench on the learned potential PET-MAD-S 1.6, 6 runs (98 atoms): 6,262 to 6,915 s each on 4 vCPUs (AMD EPYC).", "r²SCAN+rVV10 relaxation in VASP, 6 runs (98 atoms): 182 to 388 s each on 16 vCPUs (AMD EPYC, Intel Xeon).", "r²SCAN response to a field in VASP, 4 runs (98 atoms): 482 to 893 s each on 16 vCPUs (AMD EPYC).", "r²SCAN+rVV10 force constants in VASP, 4 runs (98 atoms): 388 to 671 s each on 16 vCPUs (AMD EPYC, Intel Xeon).", "r²SCAN+rVV10 elastic constants in VASP, 6 runs (98 atoms): 420 to 745 s each on 16 vCPUs (AMD EPYC, Intel Xeon).", "HSE06 levels in VASP, 4 runs (98 atoms): 98 to 168 s each on 16 vCPUs (AMD EPYC, Intel Xeon).", "r²SCAN optical spectrum in VASP, 4 runs (98 atoms): 250 to 460 s each on 16 vCPUs (AMD EPYC)."]}